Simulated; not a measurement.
{"film": "amorphous InGaZnO₄ of low density (5.24 g/cm³)", "defect": "one H in an oxygen vacancy", "method": "Plane-wave PAW DFT in VASP 6.6.1, with the potentials In_d, Ga_d_GW, Zn, O and H, at 450 eV, in a periodic amorphous cell of about 72 metal atoms, made self-consistent at the one k-point (¼, ¼, ¼). Each run begins with a rough one in PBEsol, which in a charged cell gives a BRMIX warning, as it starts from neutral atoms. Every run is a single point at a structure that r²SCAN relaxed in our DFT code, in a cell that a learned potential had quenched. A defect's structure is a minimum from a search about one site. It needn't be the lowest there, nor its charge the stable one. The cell has one defect for about 100 O, and a uniform background cancels any charge. Its O are matched to the perfect film's by the least movement, which also names any vacant site, and a distance from the defect is from the nearest of that site and its H. r²SCAN and LAK are meta-GGAs, and HSE06 is a screened hybrid. A quadrupole coupling, as NMR sees it, is C_Q = eQV_zz/h, where V_zz is the largest principal value in size of the electric field gradient at the nucleus, with the atoms at rest and no spin. η is that tensor's asymmetry, from 0 to 1, and near 1 the sign of C_Q means little. Q is 2.85783 for ²H, −25.58 for ¹⁷O, 772 for ¹¹⁵In, 107 for ⁷¹Ga and 122 for ⁶⁷Zn, in mb (Pyykkö, Mol. Phys. 116, 1328, 2018), the last good to 8%. The cores are frozen, so their polarisation is left out. The atoms described are any H, any hydroxyl's O, the nearest metal to any H on metal and, where electrons are trapped, the nearby metal or pair of metals whose spheres gain most s electrons in r²SCAN. Beside an H, those must also match the metals that hold the electrons in our DFT code. If that leaves no O or no metal, the most changed one is added, which is that within 4 Å whose 1s level the defect moves most, up or down. In, Ga and Zn count as bonded to O within 2.65, 2.35 and 2.5 Å, and to H within 2.45, 2.2 and 2.25, and H to O within 1.3.", "film's_making": "The film is modelled by 8 cubic, periodic and stoichiometric cells of 168 atoms, with no surface and no hydrogen of their own. A learned potential cooled each from a melt, at 10 K/ps from 1,900 to 700 K, in a swollen box that it then released, which left it less dense, with wider voids. r²SCAN relaxed the cells to zero pressure, though a cube keeps a shear stress of about 1 GPa, and aged them: it put a vacancy (neutral, and +2) or a proton at each O, or a hydride beside each metal atom, relaxed, undid that and relaxed again, and kept any form that was over 0.04 eV lower with no O–O or metal–metal bond. A wider search can still find lower ones. A sputtered or ALD film isn't made so, and its structure may differ.", "known_errors": "Against PySCF's r²SCAN with all electrons in 11 small molecules, the gradients at In, Ga and Zn were on average 10 to 12% too small with the usual potentials, and 2 to 4% with semicore ones, which free the next s and p shells. With either they were about 4% too small at O, and 3% too large at H. In four cells of amorphous InGaZnO₄, semicore potentials raised In's by 10%, Ga's by 9% and Zn's by 4%. No value here is corrected for that. In five defects' cells with the usual potentials, a cutoff of 600 eV or four k-points moved an element's in r²SCAN by under 1% on average. No larger cell was tried, and no second code has repeated a film.", "lab_check": "Against seven measured couplings of Zn, Ga and O in crystalline oxides and hydroxides, r²SCAN's median miss was 20%, which misses our bar of 15%, LAK's 20% and HSE06's 18%. r²SCAN's were 20 to 26% too small at three Ga, 43% at the one Zn, and up to 17% too large at three O. With semicore potentials, which we tried afterwards, its median miss was 18%. We found none at In or H, or in a film.", "series": "Quadrupole couplings: single H atoms in oxygen vacancies in amorphous InGaZnO₄ of low density (5.24 g/cm³)", "cell": {"name": "cell 6, site 162", "atoms_with_no_defect": "In24 Ga24 Zn24 O96", "side_Å": 13.49, "film's_density_g/cm³": 5.24}, "charge": "−1", "hydrogen_is": "H on metal", "metals_about_the_vacant_site_in_the_perfect_film": "InZn2", "atoms_within_4_Å_of_the_defect_or_described_below,_by_their_numbers_in_this_cell,_xyz_in_Å": "the vacant site: 0.73 -0.37 -0.23; H 167: 0.00 0.00 0.00; Zn 53: -0.90 -1.26 -0.82; In 1: -0.51 1.56 -0.77; O 150: 1.49 2.00 -1.14; Zn 57: 3.50 -0.13 0.06; O 75: -2.54 0.27 -1.18; O 157: -0.72 -0.98 -2.74; O 117: 2.09 -2.82 -1.49; O 89: 3.23 -1.71 1.07; Ga 37: 2.24 -3.09 0.33; O 122: 0.58 2.89 1.43; Ga 33: 2.10 2.67 0.48; Ga 31: -0.91 -3.34 0.20; O 138: -1.93 2.86 -0.01; O 144: 3.42 1.52 0.98; O 101: 0.69 -3.62 1.12; O 134: 3.90 -0.40 -1.81; Ga 24: 3.07 -1.79 -2.72; O 152: -1.17 2.48 -2.64; O 141: 1.94 -1.04 -3.95", "about_this_form": ["A wider search in r²SCAN has since found a lower form at this site and charge.", "Its H is bonded as at charge +1, and metals nearby trap the two further electrons. Except in Ga-rich films with no In, such forms nearly always lie over their site's form at +1 in HSE06, even with the Fermi level at the conduction edge."], "nuclei": [{"nucleus": "²H of atom 167", "is": "an H on metal", "neighbours_(and_how_many_O_each_metal_has)": "Zn at 1.75 Å (2 O), In at 1.81 Å (4 O); nearest O at 2.74 and 2.81 Å", "C_Q_MHz": {"r²SCAN": 0.04, "LAK": 0.042, "HSE06": 0.041}, "η": {"r²SCAN": 0.95, "LAK": 0.93, "HSE06": 0.96}}, {"nucleus": "¹⁷O of atom 117", "is": "the most changed O within 4 Å", "neighbours_(and_how_many_O_each_metal_has)": "Ga at 1.84 Å (4 O), Ga at 1.88 Å (4 O), In at 2.24 Å (6 O)", "from_the_defect_Å": 3.07, "in_the_perfect_film": "Ga at 1.90 Å (4 O), Ga at 1.95 Å (4 O), Zn at 2.11 Å (4 O), In at 2.27 Å (6 O)", "moved_from_there_Å": 0.1, "in_the_perfect_film_in_r²SCAN": {"C_Q_MHz": -3.32, "η": 0.36}, "C_Q_MHz": {"r²SCAN": 4.39, "LAK": 4.11, "HSE06": 4.57}, "η": {"r²SCAN": 0.89, "LAK": 0.89, "HSE06": 0.89}}, {"nucleus": "⁶⁷Zn of atom 53", "is": "a metal with a share of the trapped electrons", "neighbours": "O at 1.95 and 2.27 Å; H at 1.75 Å; nearest metal Ga at 2.32 Å", "from_the_defect_Å": 1.75, "in_the_perfect_film": "O at 1.89, 1.93, 1.96 and 2.11 Å; nearest metal Ga at 2.93 Å", "moved_from_there_Å": 1.26, "s_electrons_gained_in_r²SCAN": 0.13, "in_the_perfect_film_in_r²SCAN": {"C_Q_MHz": 27.4, "η": 0.96}, "C_Q_MHz": {"r²SCAN": 33.5, "LAK": 34.1, "HSE06": 34.5}, "η": {"r²SCAN": 0.94, "LAK": 0.93, "HSE06": 0.98}}, {"nucleus": "⁷¹Ga of atom 31", "is": "a metal with a share of the trapped electrons", "neighbours": "O at 1.87, 1.87 and 1.93 Å; nearest metal Zn at 2.32 Å", "from_the_defect_Å": 3.42, "in_the_perfect_film": "O at 1.80, 1.80, 1.82 and 1.92 Å; nearest metal Ga at 2.90 Å", "moved_from_there_Å": 0.75, "s_electrons_gained_in_r²SCAN": 0.09, "in_the_perfect_film_in_r²SCAN": {"C_Q_MHz": 26.9, "η": 0.28}, "C_Q_MHz": {"r²SCAN": -22.2, "LAK": -23.2, "HSE06": -23.4}, "η": {"r²SCAN": 0.81, "LAK": 0.79, "HSE06": 0.79}}], "other_atoms_within_4_Å": {"columns": "the atom (and its neighbours), its distance from the defect in Å, C_Q in MHz in the perfect film in r²SCAN, the same here in r²SCAN, LAK and HSE06, and η here in r²SCAN", "rows": ["In 1 (4 O and 1 H, was 5 O) 1.81 349 367 362 384 0.78", "O 150 (In2Ga) 2.65 4.49 2.99 2.67 3.16 0.65", "Zn 57 (3 O, was 4 O) 2.79 10.4 52.1 53.0 52.5 0.11", "O 75 (In4Zn, was In4) 2.81 1.81 1.18 1.07 1.25 0.34", "O 157 (InGaZn) 2.96 3.24 4.34 4.02 4.50 0.72", "O 89 (GaZn2) 3.12 5.40 5.49 4.97 5.67 0.20", "Ga 37 (4 O) 3.15 -15.4 -12.7 -12.7 -13.3 0.94", "O 122 (InGaZn) 3.28 3.96 3.68 3.37 3.81 0.61", "Ga 33 (4 O) 3.41 13.4 12.4 12.6 12.9 0.91", "O 138 (In3) 3.45 4.72 4.86 4.44 5.10 0.41", "O 144 (Ga2Zn) 3.50 5.49 5.90 5.47 6.11 0.37", "O 101 (Ga2Zn) 3.52 -3.87 4.08 3.73 4.23 0.56", "O 134 (Ga2Zn) 3.54 5.55 5.40 4.95 5.58 0.21", "Ga 24 (4 O) 3.70 23.6 13.4 13.4 13.8 0.83", "O 152 (In4) 3.81 3.09 2.46 2.30 2.65 0.97", "O 141 (InGa2) 3.97 4.90 5.38 4.91 5.66 0.43"]}, "run_times": ["r²SCAN ground state, with core levels and field gradients, in VASP, 2 runs (168 atoms): 765 to 827 s each on 16 vCPUs (AMD EPYC, Intel Xeon).", "LAK ground state, with core levels and field gradients, in VASP (168 atoms): 1,156 s on 16 vCPUs (AMD EPYC).", "HSE06 ground state, with core levels and field gradients, in VASP (168 atoms): 3,650 s on 16 vCPUs (AMD EPYC)."]}